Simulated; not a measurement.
{"formula": "Ba4LuPt3O12", "space_group": "C2/m", "property": "electric field gradients and quadrupole couplings", "method": {"name": "r²SCAN", "program": "dft", "known_error": "In our tests on 74 crystals, none a known magnet or with a U, 83 quadrupole couplings lay typically 10% from the measured ones, but small ones can be far off, and in four salts with nearly degenerate d orbitals Fe's Mössbauer splittings were mostly 1.6 to 3 times too large."}, "notes": ["The gradients are for atoms at rest. Vzz is the tensor's principal value of largest size. A coupling is the size of eQVzz/h, for the isotope's tabulated quadrupole moment Q (Stone, IAEA, INDC(NDS)-0833, 2021). A site's number counts its element's sites in the structure's order.", "Spin–orbit coupling is left out, which can move the gradients at and beside Lu and Pt. In our tests it moved some heavy elements' by next to nothing, and Bi's in Bi₂Se₃ by over half.", "The gradients are those of the magnetic state, whose order, uneven filling of the orbitals or slight distortion can give a site a gradient or an asymmetry that the structure's symmetry forbids. Where it makes a site's atoms differ, the largest is given. An NQR line leaves out the hyperfine field of that order, which would split it.", "The remaining notes are on the crystal's structure and ground state.", "Without a U, r²SCAN can turn an insulating oxide or halide with moments into a metal.", "r²SCAN can give a metal moments that are too large, or that the real one lacks, and can choose the wrong order."], "caution": "Some of these results are doubtful; see the notes after them.", "values": {"sites": {"Ba1": {"Vzz_1e21_V_per_m2": 7.49, "asymmetry": 0.13, "isotope": "137Ba", "quadrupole_coupling_size_MHz": 42.7, "highest_NQR_line_MHz": 21.4}, "Ba2": {"Vzz_1e21_V_per_m2": 5.72, "asymmetry": 0.51, "isotope": "137Ba", "quadrupole_coupling_size_MHz": 32.7, "highest_NQR_line_MHz": 17.0}, "Lu": {"Vzz_1e21_V_per_m2": -2.95, "asymmetry": 0.2, "isotope": "175Lu", "quadrupole_coupling_size_MHz": 249, "highest_NQR_line_MHz": 53.2}, "Pt1": {"Vzz_1e21_V_per_m2": null}, "Pt2": {"Vzz_1e21_V_per_m2": null}, "O1": {"Vzz_1e21_V_per_m2": 11.8, "asymmetry": 0.32, "Vzz_axis": "towards a neighbouring Pt", "isotope": "17O", "quadrupole_coupling_size_MHz": 7.3, "highest_NQR_line_MHz": 2.15}, "O2": {"Vzz_1e21_V_per_m2": -11.2, "asymmetry": 0.34, "Vzz_axis": "along b", "isotope": "17O", "quadrupole_coupling_size_MHz": 6.92, "highest_NQR_line_MHz": 2.03}, "O3": {"Vzz_1e21_V_per_m2": 11.3, "asymmetry": 0.11, "Vzz_axis": "towards a neighbouring Pt", "isotope": "17O", "quadrupole_coupling_size_MHz": 7.02, "highest_NQR_line_MHz": 2.1}, "O4": {"Vzz_1e21_V_per_m2": -11.8, "asymmetry": 0.33, "Vzz_axis": "at 90° to its shortest bond (to Pt)", "isotope": "17O", "quadrupole_coupling_size_MHz": 7.28, "highest_NQR_line_MHz": 2.14}}}, "structure": {"cell": {"a": 10.12, "b": 5.826, "c": 10.973, "beta": 112.96}, "sites": [["Ba", "4i", 0.1303, 0, 0.3709], ["Ba", "4i", 0.2781, 0, 0.8667], ["Lu", "2a", 0, 0, 0], ["Pt", "2d", 0, 0.5, 0.5], ["Pt", "4i", 0.4289, 0, 0.2317], ["O", "4i", 0.2317, 0, 0.0957], ["O", "4i", 0.378, 0, 0.6091], ["O", "8j", 0.0132, 0.2558, 0.863], ["O", "8j", 0.1138, 0.2768, 0.6454]], "relaxed_in": "r²SCAN", "starting_structure": "a guess, made by putting other elements into another crystal's structure, and relaxing or resizing it with learned potentials"}, "ground_state": {"method": "r²SCAN", "program": "dft", "energy_above_hull_meV_per_atom": 5, "magnetic_order": "ferromagnetic", "kind_of_order_is_decided_in_this_method": false}, "notes_on_the_results": {"notes": ["In 10²¹ V/m², Vzz comes out as −1.98 (asymmetry 0.27) at Pt1 and −6.71 (asymmetry 0.06) at Pt2. That isn't given as a value, since it's what is left of large parts that cancel, on which our codes have disagreed.", "By Löwdin's projections, O1's p orbital along the axis of Vzz holds 1.46 electrons, and the two across it 1.74 each on average; O3's p orbital along the axis of Vzz holds 1.47 electrons, and the two across it 1.74 each on average; O4's p orbital along the axis of Vzz holds 1.81 electrons, and the two across it 1.54 each on average. These counts move charge from anions to cations, so they compare only between sites with like neighbours, and to about 0.03 electron. In our tests such counts followed large changes of a gradient, but not always those of about 10%.", "At Ba1, Ba2 and Lu, a coarser mesh of k-points may change the gradient by up to a quarter, or by 0.04 × 10²¹ V/m² where it is small.", "The remaining notes are on the crystal's structure and ground state.", "The magnetic order is undecided, since a rougher run with opposed spins, which are slight within the atomic spheres, ended near or below parallel spins and wasn't followed up.", "The ground state's Fermi level lies about 0.2 eV below a gap of about 2.3 eV, with 1 hole between them for every 20 atoms. A functional without exact exchange, or a high symmetry, can spread out a carrier that the real crystal traps."]}, "run_times": {"this_property": ["r²SCAN single point with electric field gradients, 2 runs (20 atoms, spin-polarised): 2.8 min (324 k-points) and 6.0 min (605 k-points) on 16 vCPUs (Intel Xeon).", "r²SCAN single point (20 atoms, 324 k-points, spin-polarised): 75 s on 16 vCPUs (AMD EPYC).", "Together these used 2.7 vCPU-hours."]}}